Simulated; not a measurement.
{"formula": "NbAsO4", "space_group": "P2_1", "property": "refractive index and optical absorption", "method": {"name": "r²SCAN by independent particles, moved to HSE06's gap, without excitons, local fields, phonons or spin–orbit coupling", "program": "dft", "known_error": "In our tests on 54 crystals with direct gaps over 1.2 eV, it missed the refractive index measured below the gap by 3% on average, while Abbe numbers were about a quarter too high, and absorption near the edge was often only half the measured."}, "notes": ["The onsets share the error of HSE06's gap. In our tests on 25 oxides of early transition metals to which it gave 2 to 4 eV, HSE06 missed the measured gap, mostly an edge of absorption, by 0.4 eV on average, and was usually too wide.", "Coordinates of k are in the reciprocal axes of the conventional cell.", "The remaining notes are on the crystal's structure and ground state.", "In a wide-gap oxide of Ti, V, Nb, Ta, Mo or W, the gap in r²SCAN is typically 0 to 15% below the measured edge of absorption, by our tests."], "caution": "The crystal's structure or ground state is in some doubt; see the notes after the results.", "values": {"refractive_index_at_long_wavelengths": 1.98, "electronic_permittivity": 3.9, "refractive_index_at_589_nm": 2.04, "refractive_index_at_589_nm_by_polarisation": {"along b": 1.97, "along a": 2.04, "perpendicular to the ab plane": 2.11}, "birefringence_at_long_wavelengths": 0.117, "birefringence_at_589_nm": 0.137, "abbe_number": 22, "onset_of_direct_absorption_at_1_per_μm_eV": 4.14, "onset_above_band_gap_eV": 0.13, "onset_of_direct_absorption_at_10_per_μm_eV": 4.28, "direct_absorption_at_589_nm_per_μm": 0, "efficiency_of_an_ideal_solar_cell_0.5_μm_thick_by_direct_absorption_percent": 0.0}, "structure": {"cell": {"a": 5.621, "b": 5.362, "c": 6.977, "beta": 109}, "sites": [["Nb", "2a", 0.1522, 0, 0.1965], ["As", "2a", 0.2918, 0.8514, 0.6837], ["O", "2a", 0.0672, 0.7366, 0.0218], ["O", "2a", -0.0619, 0.1139, 0.3475], ["O", "2a", 0.3253, 0.8153, 0.4408], ["O", "2a", 0.5587, 0.6628, 0.8185]], "relaxed_in": "r²SCAN", "starting_structure": "a calculated one from the Alexandria database"}, "ground_state": {"method": "r²SCAN", "program": "dft", "energy_above_hull_meV_per_atom": 40, "magnetic_order": "none"}, "notes_on_the_results": {"notes": ["Every transition is moved up by 0.83 eV, which makes the least direct gap 4.10 eV, as in HSE06. The band gap in HSE06 is 4.00 eV, and without phonons nothing is absorbed between the two.", "The transition across r²SCAN's least direct gap, at the zone-boundary point k = (0.5, 0, 0), is forbidden or nearly so: its Kane energy 2|p|²/m is under 0.01 eV. The first transition at that point whose mean Kane energy is 1 eV or more lies 0.91 eV higher.", "Some polarisation reaches 1 per μm at 4.11 eV, and at 4.30 eV all of them do, a spread of 0.18 eV. The first polarisation lies nearly perpendicular to the ab plane and the last along b, 90° apart.", "Up to 11 eV, the mean ε₂, smoothed by 0.1 eV, has peaks of 2.4 at 4.8 eV, 4.9 at 6.0 eV, 5.8 at 7.5 eV and 3.7 at 9.9 eV.", "The remaining notes are on the crystal's structure and ground state.", "The crystal's relaxation moved far from the starting structure.", "Another structure of this formula, one built by analogy with a form of BiNbO₄, in space group P-1, lies 21 meV per atom below the crystal."]}, "run_times": {"this_property": ["HSE06 single point with band energies (12 atoms, 24 k-points, bands at 4 k-points): 24 s on 16 vCPUs (Intel Xeon).", "r²SCAN single point with independent-particle optics (12 atoms, 90 k-points, 103 bands, k·p interpolation between the k-points): 1.7 min on 4 vCPUs (Intel Xeon).", "r²SCAN single point with independent-particle optics (12 atoms, 90 k-points, 1 k-point for the optics, 31 empty bands): 48 s on 4 vCPUs (Intel Xeon).", "Together these used 16 vCPU-minutes."]}}